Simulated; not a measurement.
{"formula": "Ba6MgCu2", "space_group": "Immm", "property": "Bader charges", "method": {"name": "r²SCAN, with Bader's analysis of the density", "program": "our DFT code", "known_error": "In our tests on over 100 crystals, our DFT code's and VASP's mean charges of an element differed by 0.01 e in the median, and by about 0.3 e at most, in perchlorates, where our DFT code's match a calculation with all the electrons."}, "notes": ["Sites are numbered by element in the order of the structure's list, and are given only where an element's atoms differ by 0.05 e or more.", "A Bader charge is not an oxidation state: in a salt it's usually smaller, and in an alloy it also counts how the atoms share the space.", "Our own script averages the atoms' charges, and gives any maximum of the density on a bond between two like atoms of a non-metal or metalloid to those atoms.", "Electrons between the atoms, as in an electride, count as an atom's unless the density has a maximum there.", "The remaining notes are on the crystal's structure and ground state.", "r²SCAN can give a metal moments that are too large, or that the real one lacks, and can choose the wrong order."], "structure": {"cell": {"a": 11.007, "b": 11.805, "c": 12.123}, "sites": [["Ba", "8l", 0, 0.1858, 0.239], ["Ba", "8m", 0.3211, 0, 0.3328], ["Ba", "8n", 0.2856, 0.1741, 0], ["Mg", "2a", 0, 0, 0], ["Mg", "2c", 0.5, 0.5, 0], ["Cu", "4g", 0, 0.3253, 0], ["Cu", "4j", 0.5, 0, 0.1013]], "relaxed_in": "r²SCAN", "starting_structure": "a calculated one from the Alexandria database"}, "values": {"mean_charges_e": {"Ba": 0.75, "Mg": -1.52, "Cu": -1.34}, "charges_of_unlike_sites_e": {"Ba1": 0.64, "Ba2": 0.79, "Ba3": 0.82, "Mg1": -1.41, "Mg2": -1.64, "Cu1": -1.44, "Cu2": -1.25}, "mean_basin_volumes_Å3": {"Ba": 41.4, "Mg": 61.1, "Cu": 38.5}, "electrons_outside_the_atoms_per_formula_unit": 0.29}, "ground_state": {"method": "r²SCAN", "program": "our DFT code", "energy_above_hull_meV_per_atom": 52, "magnetic_order": "ferromagnetic", "kind_of_order_is_decided_in_this_method": false}, "notes_on_the_results": {"notes": ["The density has maxima away from the nuclei, whose 0.29 electrons per formula unit belong to no atom."]}, "run_times": {"this_property": ["Our DFT code, r²SCAN single point with Bader charges (18 atoms, 108 k-points, spin-polarised): 18 min on 16 vCPUs (Intel Xeon)."]}}